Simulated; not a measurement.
{"formula": "Ta4WMo5", "space_group": "P4/mmm", "property": "electric field gradients and quadrupole couplings", "method": {"name": "r²SCAN", "program": "dft", "known_error": "In our tests on 74 crystals, 83 quadrupole couplings of various elements lay typically 10% from the measured ones, and within 25% four times in five, though small ones can be far off."}, "notes": ["The gradients are for atoms at rest. Vzz is the tensor's principal value of largest size. A coupling is the size of eQVzz/h, for the isotope's tabulated quadrupole moment Q (Stone, IAEA, INDC(NDS)-0833, 2021). A site's number counts its element's sites in the structure's order.", "Spin–orbit coupling is left out, which can move the gradients at and beside Ta and W. In our tests it moved some heavy elements' by next to nothing, and Bi's in Bi₂Se₃ by over half.", "We haven't compared a gradient at W with measurement, so the known error doesn't cover it."], "caution": "Some of these results are doubtful; see the notes after them.", "values": {"sites": {"Ta1": {"Vzz_1e21_V_per_m2": 1.98, "asymmetry": 0.0, "isotope": "181Ta", "quadrupole_coupling_size_MHz": 152, "highest_NQR_line_MHz": 32.5}, "Ta2": {"Vzz_1e21_V_per_m2": null}, "W": {"Vzz_1e21_V_per_m2": -4.49, "asymmetry": 0.0}, "Mo1": {"Vzz_1e21_V_per_m2": 0.08, "asymmetry": 0.0, "Vzz_axis": "along c", "isotope": "95Mo", "quadrupole_coupling_size_MHz": 0.044, "highest_NQR_line_MHz": 0.013}, "Mo2": {"Vzz_1e21_V_per_m2": -0.59, "asymmetry": 0.0, "Vzz_axis": "along c", "isotope": "95Mo", "quadrupole_coupling_size_MHz": 0.313, "highest_NQR_line_MHz": 0.094}, "Mo3": {"Vzz_1e21_V_per_m2": 0.64, "asymmetry": 0.0, "Vzz_axis": "along c", "isotope": "95Mo", "quadrupole_coupling_size_MHz": 0.342, "highest_NQR_line_MHz": 0.103}}}, "structure": {"cell": {"a": 3.203, "c": 16.044}, "sites": [["Ta", "2g", 0, 0, 0.1987], ["Ta", "2g", 0, 0, 0.3994], ["W", "1a", 0, 0, 0], ["Mo", "1d", 0.5, 0.5, 0.5], ["Mo", "2h", 0.5, 0.5, 0.0966], ["Mo", "2h", 0.5, 0.5, 0.2983]], "relaxed_in": "r²SCAN", "starting_structure": "a calculated one from the Alexandria database"}, "ground_state": {"method": "r²SCAN", "program": "dft", "energy_above_hull_meV_per_atom": 13, "magnetic_order": "none"}, "notes_on_the_results": {"notes": ["In 10²¹ V/m², Vzz comes out as −0.03 (asymmetry 0.00) at Ta2. That isn't given as a value, since it changes much with the k-points.", "At Mo1, a coarser mesh of k-points changes the gradient by 36%.", "By Löwdin's projections, Mo1's d orbitals hold 5.41 electrons, and dxy + dx²−y² − (dxz + dyz)/2 − dz² is 0.00, with z along the axis of Vzz; Mo2's d orbitals hold 5.35 electrons, and dxy + dx²−y² − (dxz + dyz)/2 − dz² is 0.00, with z along the axis of Vzz; Mo3's d orbitals hold 5.41 electrons, and dxy + dx²−y² − (dxz + dyz)/2 − dz² is 0.00, with z along the axis of Vzz. These counts move charge from anions to cations, so they compare only between sites with like neighbours, and to about 0.03 electron. A positive imbalance makes Vzz more positive, but uneven p orbitals, which aren't counted, often outweigh it.", "At Ta1 and W, a coarser mesh of k-points may change the gradient by up to a quarter, or by 0.04 × 10²¹ V/m² where it is small."]}, "run_times": {"this_property": ["r²SCAN single point with electric field gradients (10 atoms, 2,400 k-points): 16 s on 16 vCPUs (AMD EPYC).", "r²SCAN single point with electric field gradients (10 atoms, 1,176 k-points): 31 s on 4 vCPUs (AMD EPYC).", "r²SCAN single point (10 atoms, 512 k-points): 24 s on 4 vCPUs (AMD EPYC).", "Together these used 7.9 vCPU-minutes."]}}